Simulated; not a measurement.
{"formula": "Sc2ZrZn", "space_group": "P4/mmm", "property": "a calculation that gave no result", "of": {"calculation": "magnetocrystalline anisotropy", "settings": {"functional": "r2SCAN", "self-consistent": false}}, "method": {"name": "magnetocrystalline anisotropy, for the crystal as relaxed in r²SCAN", "program": "dft"}, "caution": "The crystal's structure or ground state is in some doubt; see the notes after the results.", "structure": {"cell": {"a": 3.238, "c": 8.086}, "sites": [["Sc", "2g", 0, 0, 0.2792], ["Zr", "1c", 0.5, 0.5, 0], ["Zn", "1d", 0.5, 0.5, 0.5]], "relaxed_in": "r²SCAN", "starting_structure": "a calculated one from the Alexandria database"}, "ground_state": {"method": "r²SCAN", "program": "dft", "energy_above_hull_meV_per_atom": 33, "magnetic_order": "antiferromagnetic", "kind_of_order_is_decided_in_this_method": false}, "notes_on_the_results": {"notes": ["The anisotropy is not settled, since the spins' response to spin–orbit coupling could not be solved.", "The remaining notes are on the crystal's structure and ground state.", "The magnetic order is undecided, since the lowest states are too close to rank with confidence. Only some starts reach its moments, and DFT often gives such a metal moments that the real one lacks, so this one's may not be real."]}, "run_times": {"this_calculation": ["r²SCAN single point with force-theorem magnetic anisotropy, stopped by an error (8 atoms, 216 k-points, spin-polarised): 21 s on 16 vCPUs (AMD EPYC)."]}}